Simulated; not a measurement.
{"formula": "ZnCoF5", "space_group": "P-1", "property": "magnetic ordering temperature, exchange couplings and magnons", "method": {"name": "r²SCAN+U (U = 2.3 eV on Co) fit to collinear orders' energies, with a classical Monte Carlo", "program": "The DFT code and UppASD 6.0.2", "known_error": "On oxides and fluorides with a U it was mostly too low, and came within a quarter of the measured ordering temperature for 7 of 9 in our first test but only 1 of 11 in a second, where it gave 0.1 to 2 times the measured one, and it was far too high for a ferromagnetic iodide."}, "notes": ["The couplings are from the energies of collinear orders, with the relaxed crystal held. 27 runs were made, in cells of up to 28 atoms. The k-meshes have 30 to 60 points.", "The magnons are from linear spin-wave theory without anisotropy.", "The Curie–Weiss temperature is much rougher than an ordering temperature, and can have the wrong sign where couplings compete.", "A coupling's neighbours are the number of such pairs that an atom of its first site has, on average.", "With the same couplings, quantum spins S would have mean-field and Curie–Weiss temperatures (S + 1)/S times as large as these classical ones.", "With a U the couplings and magnons may still be too strong. Classical spins order too low, which can hide that in the temperature.", "An element's sites are numbered as they come in the structure.", "The remaining notes are on the crystal's structure and ground state.", "In our tests on five chlorides and bromides, the gap in r²SCAN with a U was up to 1.5 eV too narrow. We have tested no fluoride, whose gap may be several eV too narrow.", "r²SCAN+U can choose the wrong magnetic order, or give one to a crystal that really has none."], "structure": {"cell": {"a": 5.132, "b": 5.308, "c": 7.204, "alpha": 109.78, "beta": 96.46, "gamma": 107.99}, "sites": [["Zn", "2i", 0.4652, 0.2374, 0.7644], ["Co", "1a", 0, 0, 0], ["Co", "1g", 0, 0.5, 0.5], ["F", "2i", 0.1142, 0.8728, 0.7407], ["F", "2i", 0.1798, 0.3608, 0.6521], ["F", "2i", 0.2717, 0.9059, 0.1204], ["F", "2i", 0.292, 0.3539, 0.0372], ["F", "2i", 0.3482, 0.7125, 0.4508]], "relaxed_in": "r²SCAN+U (U = 2.3 eV on Co)", "starting_structure": "a calculated one from the Alexandria database"}, "values": {"neel_temperature_K": 23, "mean_field_temperature_K": 65, "curie_weiss_temperature_K": -85, "model_keeps_the_order": true, "magnon_bandwidth_meV": 9.9, "fastest_magnon_speed_km_per_s": 4.7, "slowest_magnon_speed_km_per_s": 0.59, "mean_spins_with_what_they_induce_μB": {"Co1": 4.0, "Co2": 4.0}, "chief_couplings": [{"pair": "Co1–Co2", "distance_Å": 3.68, "neighbours": 2, "spins": "opposed", "J_meV": -7.53}, {"pair": "Co1–Co2", "distance_Å": 5.15, "neighbours": 2, "spins": "opposed", "J_meV": -0.68}, {"pair": "Co1–Co2", "distance_Å": 5.23, "neighbours": 2, "spins": "parallel", "J_meV": -0.5}, {"pair": "Co1–Co2", "distance_Å": 6.97, "neighbours": 2, "spins": "parallel", "J_meV": -0.06}, {"pair": "Co1–Co1", "distance_Å": 5.13, "neighbours": 2, "spins": "opposed", "J_meV": -0.03}, {"pair": "Co1–Co1", "distance_Å": 5.31, "neighbours": 2, "spins": "parallel", "J_meV": -1.09}, {"pair": "Co1–Co1", "distance_Å": 6.14, "neighbours": 2, "spins": "opposed", "J_meV": -0.75}, {"pair": "Co1–Co1", "distance_Å": 7.2, "neighbours": 2, "spins": "parallel", "J_meV": -0.05}, {"pair": "Co1–Co1", "distance_Å": 7.36, "neighbours": 2, "spins": "parallel", "J_meV": 0.02}, {"pair": "Co2–Co2", "distance_Å": 5.13, "neighbours": 2, "spins": "opposed", "J_meV": -2.04}, {"pair": "Co2–Co2", "distance_Å": 5.31, "neighbours": 2, "spins": "parallel", "J_meV": -0.43}, {"pair": "Co2–Co2", "distance_Å": 7.36, "neighbours": 2, "spins": "parallel", "J_meV": 0.02}, {"pair": "Co2–Co2", "distance_Å": 7.44, "neighbours": 2, "spins": "opposed", "J_meV": -0.03}]}, "ground_state": {"method": "r²SCAN+U", "program": "dft", "energy_above_hull_meV_per_atom": 33, "magnetic_order": "antiferromagnetic"}, "notes_on_the_results": {"notes": ["They are fitted to E = −Σ J e·e over pairs of unit vectors, so a positive J favours parallel spins. There are 16 couplings, out to 7.4 Å, which take in those of longer bonds. Of the couplings, 3 are too small to tell from none, and taken as none. The fit has no separate term for 2 bonds within that reach, the shortest at 7.24 Å, so their couplings are either missing or taken in by others. The fit misses the energies by 0.01 meV per spin, where those energies span 19 meV per spin.", "All of one atom's couplings add up to: Co1 +14.6, Co2 +18.6 meV. In such a sum each counts as positive where it favours this order. In the model, parallel spins lie 19 meV per spin above this order, with the structure held.", "In the model this order is stable against every small turn, so no spiral, canting or other order lies lower."]}, "run_times": {"this_property": ["r²SCAN+U single point, 25 runs (28 atoms, spin-polarised): from 7 s (30 k-points) to 25 s (36 k-points) on 16 vCPUs (AMD EPYC), summing to 6.3 min.", "r²SCAN+U single point, 2 runs (14 atoms, 60 k-points, spin-polarised): 18 to 19 s each on 4 vCPUs (AMD EPYC).", "UppASD, classical Heisenberg Monte Carlo temperature scan with the model's ground state and spin waves (4 spins and 34 couplings per cell, supercells of some thousands of spins): 37 s on 16 vCPUs (Intel Xeon).", "Together these used 1.9 vCPU-hours."]}}